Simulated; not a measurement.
{"formula": "Pr10C4Br15", "space_group": "P-1", "property": "plasma frequency and Fermi velocity", "method": {"name": "r²SCAN+rVV10", "program": "Our DFT code and BoltzTraP2 26.3.1", "known_error": "In our tests on 28 metals, its plasma frequencies missed the measured ones by 13% in the median and were mostly too high, most of all in the magnets Fe and FeSn, at 1.7 and 2.6 times the measured."}, "notes": ["BoltzTraP2 interpolated the bands from 1002 irreducible k-points. The sums over the Fermi surface are at 300 K, without spin–orbit coupling. The plasma frequency is Drude's, unscreened. All electrons are taken to have one mean free path λ, which isn't calculated. Correlations that make electrons heavier are left out.", "The remaining notes are on the crystal's structure and ground state.", "Pr is calculated as trivalent, with its 4f electrons held in the core, so their moment and levels are left out. Its PAW file is pslibrary's, regenerated with an added f projector that was set by agreement with VASP."], "caution": "Some of these results are doubtful; see the notes after them.", "structure": {"cell": {"a": 9.145, "b": 10.116, "c": 11.035, "alpha": 70.28, "beta": 66.16, "gamma": 70.89}, "sites": [["Pr", "2i", 0.1637, 0.7457, 0.1695], ["Pr", "2i", 0.2502, 0.9614, 0.3581], ["Pr", "2i", 0.3279, 0.0713, 0.9533], ["Pr", "2i", 0.4193, 0.3232, 0.1151], ["Pr", "2i", 0.4739, 0.3989, 0.7326], ["C", "2i", 0.3788, 0.8592, 0.1715], ["C", "2i", 0.4558, 0.7952, 0.0608], ["Br", "1a", 0, 0, 0], ["Br", "2i", 0.0525, 0.1332, 0.5857], ["Br", "2i", 0.1071, 0.2324, 0.1842], ["Br", "2i", 0.1635, 0.3373, 0.7757], ["Br", "2i", 0.236, 0.4701, 0.3635], ["Br", "2i", 0.2614, 0.5942, 0.9367], ["Br", "2i", 0.3649, 0.6875, 0.5366], ["Br", "2i", 0.4455, 0.9435, 0.6996]], "relaxed_in": "r²SCAN+rVV10", "starting_structure": "a calculated one from the Materials Project"}, "values": {"plasma_frequency_eV": 0.96, "rms_fermi_velocity_1e5_m_per_s": 3.01, "resistivity_times_mean_free_path_1e-16_ohm_m2": 161, "lowest_plasma_frequency_eV": 0.12, "highest_plasma_frequency_eV": 1.64, "resistivity_times_mean_free_path_along_best_axis_1e-16_ohm_m2": 55.8, "resistivity_times_mean_free_path_along_worst_axis_1e-16_ohm_m2": null}, "ground_state": {"method": "r²SCAN+rVV10", "program": "our DFT code", "energy_above_hull_meV_per_atom": 0, "magnetic_order_without_4f_moments": "none"}, "notes_on_the_results": {"notes": ["The plasma frequency is 1.64 eV along b, 0.30 at 19° from a and 0.12 at 3° from the normal to the ab plane, with a root mean square of 0.96. On their own k-mesh, these sums have 0.12 states per eV and atom at the Fermi level.", "The resistivity times λ is 55.8 × 10⁻¹⁶ Ω m² along b, 1700 at 19° from a and 10000 at 3° from the normal to the ab plane, with a harmonic mean of 161. A product of over 999 isn't given as a value, since it is only rough, and the k-mesh's noise can make it far too low.", "A plasma frequency under 0.2 eV may be mostly the k-mesh's noise.", "Its free electrons move almost only along one direction. Such a metal often opens a gap by a Peierls distortion, which needs a larger cell or less symmetry than the relaxation allows."]}, "run_times": {"this_property": ["Our DFT code, r²SCAN+rVV10 single point with band energies, 7 runs (29 atoms, 72 k-points): from 48 s (bands at 51 k-points) to 3.5 min (bands at 1,002 k-points) on 16 vCPUs (AMD EPYC), summing to 12 min.", "BoltzTraP2, band interpolation and Boltzmann transport, 4 runs (29 atoms, 4 bands): from 2 s (51 irreducible k-points) to 6 s (1,002 irreducible k-points) on 4 vCPUs (AMD EPYC), summing to 13 s.", "Together these used 3.1 vCPU-hours."]}}